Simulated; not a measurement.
{"formula": "C4H9O3ReS", "space_group": "P2_12_12_1", "property": "band gap", "method": {"name": "HSE06, without phonons or spin–orbit coupling, but for the values that name the coupling", "program": "dft"}, "notes": ["HSE06's band edges were sought on its k-mesh, at points where the ground state's bands lie at or near their edges, and where its own levels pointed to a narrower gap. So a place that symmetry doesn't fix is usually taken from those bands, and is only rough.", "The change that spin–orbit coupling makes to the gap is from HSE06 made self-consistent with it.", "Coordinates of k are in the reciprocal axes of the conventional cell."], "values": {"band_gap_eV": 3.54, "gap_type": "indirect", "valence_top_at": "near k = (0.02, 0.44, 0.05)", "conduction_bottom_at": "near k = (0.42, 0, 0)", "least_direct_gap_eV": 3.61, "least_direct_gap_at": "near k = (0.19, 0.39, 0.08)", "band_gap_with_spin_orbit_eV": 3.46, "least_direct_gap_with_spin_orbit_eV": 3.54}, "structure": {"cell": {"a": 5.702, "b": 7.829, "c": 16.692}, "sites": [["Re", "4a", 0.0965, 0.032, 0.3744], ["H", "4a", 0.0076, 0.6838, 0.9446], ["H", "4a", 0.0615, 0.5672, 0.2698], ["H", "4a", 0.074, 0.016, 0.6797], ["H", "4a", 0.1359, 0.3057, 0.9527], ["H", "4a", 0.165, 0.9174, 0.132], ["H", "4a", 0.1827, 0.5226, 0.4198], ["H", "4a", 0.2097, 0.3539, 0.7076], ["H", "4a", 0.238, 0.8666, 0.6225], ["H", "4a", 0.2419, 0.5799, 0.7228], ["C", "4a", 0.0402, 0.0485, 0.5533], ["C", "4a", 0.1678, 0.5415, 0.2168], ["C", "4a", 0.1753, 0.4412, 0.9601], ["C", "4a", 0.1819, 0.9999, 0.6262], ["O", "4a", 0.1837, 0.0257, 0.4826], ["O", "4a", 0.1939, 0.2286, 0.3446], ["O", "4a", 0.237, 0.864, 0.331], ["S", "4a", 0.2324, 0.5185, 0.5626]], "relaxed_in": "r²SCAN+rVV10", "starting_structure": "a measured one from the Crystallography Open Database"}, "ground_state": {"method": "r²SCAN+rVV10", "program": "dft", "energy_above_hull_meV_per_atom": 210, "band_gap_eV": 2.63, "band_gap_with_spin_orbit_eV": 2.55, "magnetic_order": "none"}, "notes_on_the_results": {"notes": ["The remaining notes are on the crystal's structure and ground state.", "Its volume ends 5% smaller than in the measured structure from which it began. The calculation leaves out thermal and zero-point expansion.", "The crystal's relaxation began in space group P2_1 with 72 atoms in the primitive cell, and ended within 0.03 Å of the higher symmetry of space group P2_12_12_1."]}, "run_times": {"this_property": ["HSE06 single point with band energies (72 atoms, 12 k-points, bands at 3 k-points): 4.0 min on 32 vCPUs (AMD EPYC).", "HSE06 single point with band energies (72 atoms, 6 k-points, bands at 3 k-points): 4.0 min on 16 vCPUs (AMD EPYC).", "HSE06+SOC single point with band energies (72 atoms, 6 k-points, bands at 3 k-points): 21 min on 32 vCPUs (Intel Xeon).", "Together these used 14 vCPU-hours."]}}